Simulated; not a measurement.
{"formula": "Y2RuAu", "space_group": "P4/mmm", "property": "plasma frequency and Fermi velocity", "method": {"name": "r²SCAN", "program": "The DFT code and BoltzTraP2 26.3.1", "known_error": "In our tests on 28 metals, its plasma frequencies missed the measured ones by 13% in the median and were mostly too high, most of all in the magnets Fe and FeSn, at 1.7 and 2.6 times the measured."}, "notes": ["BoltzTraP2 interpolated the bands from 231 irreducible k-points. The sums over the Fermi surface are at 300 K, without spin–orbit coupling. The plasma frequency is Drude's, unscreened. All electrons are taken to have one mean free path λ, which isn't calculated. Correlations that make electrons heavier are left out."], "caution": "The crystal's structure or ground state is in some doubt; see the notes after the results.", "structure": {"cell": {"a": 4.921, "c": 3.506}, "sites": [["Y", "2e", 0, 0.5, 0.5], ["Ru", "1a", 0, 0, 0], ["Au", "1c", 0.5, 0.5, 0]], "relaxed_in": "r²SCAN", "starting_structure": "a calculated one from the Alexandria database"}, "values": {"plasma_frequency_eV": 5.66, "rms_fermi_velocity_1e5_m_per_s": 7.26, "resistivity_times_mean_free_path_1e-16_ohm_m2": 11.5, "lowest_plasma_frequency_eV": 5.36, "highest_plasma_frequency_eV": 5.8, "resistivity_times_mean_free_path_along_best_axis_1e-16_ohm_m2": 10.8, "resistivity_times_mean_free_path_along_worst_axis_1e-16_ohm_m2": 13.5}, "ground_state": {"method": "r²SCAN", "program": "dft", "energy_above_hull_meV_per_atom": 67, "magnetic_order": "none"}, "notes_on_the_results": {"notes": ["The plasma frequency is 5.80 eV in the ab plane and 5.36 along c, with a root mean square of 5.66. On their own k-mesh, these sums have 0.49 states per eV and atom at the Fermi level.", "The resistivity times λ is 10.8 × 10⁻¹⁶ Ω m² in the ab plane and 13.5 along c, with a harmonic mean of 11.5.", "The remaining notes are on the crystal's structure and ground state.", "The crystal lies 67 meV per atom above another structure of this formula, one from Alexandria in space group P4/mmm too but with its atoms arranged differently."]}, "run_times": {"this_property": ["r²SCAN single point with band energies, 3 runs (4 atoms, 504 k-points): from 13 s (bands at 231 k-points) to 24 s (bands at 320 k-points) on 4 vCPUs (Intel Xeon), summing to 51 s.", "BoltzTraP2, band interpolation and Boltzmann transport, 2 runs (4 atoms, 4 bands): 8 s (231 irreducible k-points) and 10 s (100 irreducible k-points) on 4 vCPUs (AMD EPYC).", "Together these used 4.6 vCPU-minutes."]}}